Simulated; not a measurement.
{"formula": "FeNiSn4", "space_group": "P4/mcc", "property": "electric field gradients and quadrupole couplings", "method": {"name": "r²SCAN", "program": "our DFT code", "known_error": "In our tests on 74 crystals, none a known magnet or with a U, 83 quadrupole couplings lay typically 10% from the measured ones, but small ones can be far off, and in four salts with nearly degenerate d orbitals Fe's Mössbauer splittings were mostly 1.6 to 3 times too large."}, "notes": ["The gradients are for atoms at rest. Vzz is the tensor's principal value of largest size. A coupling is the size of eQVzz/h, for the isotope's tabulated quadrupole moment Q (Stone, IAEA, INDC(NDS)-0833, 2021).", "Spin–orbit coupling is left out, which can move the gradients at and beside Sn. In our tests it moved some heavy elements' by next to nothing, and Bi's in Bi₂Se₃ by over half.", "The gradient at Ni is less sure than the known error says. In our repeats of gradients over 0.3 × 10²¹ V/m² that passed our other checks, our DFT code's and VASP's sizes differed by over a quarter at 17 of 48 sites of Ni and 12 of 44 of Ir, against 4% of all others.", "The gradients are those of the magnetic state, whose order, uneven filling of the orbitals or slight distortion can give a site a gradient or an asymmetry that the structure's symmetry forbids. Where it makes a site's atoms differ, the largest is given. An NQR line leaves out the hyperfine field of that order, which would split it.", "The remaining notes are on the crystal's structure and ground state.", "r²SCAN puts the magnetic metals Cr, Fe and Co too low in energy beside many of their compounds, so one that has been made can seem unstable, most of all where that element is among its competing phases. r²SCAN puts grey tin, the reference for Sn, about 0.1 eV per atom too far below white tin, the metal (against the real difference in Mehl et al., arXiv:2010.07168). So a metal's formation energy can be about 0.1 eV too high for each Sn atom, as our fit to measured intermetallics also finds, with a wide scatter. That changes its energy above the hull only where elemental Sn is a competing phase.", "r²SCAN can give a metal moments that are too large, or that the real one lacks, and can choose the wrong order."], "caution": "Some of these results are doubtful; see the notes after them.", "structure": {"cell": {"a": 6.496, "c": 5.403}, "sites": [["Fe", "2a", 0, 0, 0.25], ["Ni", "2c", 0.5, 0.5, 0.25], ["Sn", "8m", 0.1664, 0.3388, 0]], "relaxed_in": "r²SCAN", "starting_structure": "a calculated one from the Alexandria database"}, "values": {"sites": {"Fe": {"Vzz_1e21_V_per_m2": 0.35, "asymmetry": 0.0}, "Ni": {"Vzz_1e21_V_per_m2": -3.54, "asymmetry": 0.0, "Vzz_axis": "along c (towards a neighbouring Ni)", "isotope": "61Ni", "quadrupole_coupling_size_MHz": 13.9, "highest_NQR_line_MHz": 6.93}, "Sn": {"Vzz_1e21_V_per_m2": -9.78, "asymmetry": 0.21}}}, "ground_state": {"method": "r²SCAN", "program": "our DFT code", "energy_above_hull_meV_per_atom": 123, "magnetic_order": "ferromagnetic"}, "notes_on_the_results": {"notes": ["By Löwdin's projections, Ni's d orbitals hold 8.95 electrons, and dxy + dx²−y² − (dxz + dyz)/2 − dz² is −0.06, with z along the axis of Vzz. These counts move charge from anions to cations, so they compare only between sites with like neighbours, and to about 0.03 electron. A positive imbalance makes Vzz more positive, but uneven p orbitals, which aren't counted, often outweigh it.", "At Fe and Sn, a coarser mesh of k-points may change the gradient by up to a quarter, or by 0.04 × 10²¹ V/m² where it is small."]}, "run_times": {"this_property": ["Our DFT code, r²SCAN single point with electric field gradients, 2 runs (12 atoms, spin-polarised): 32 s (384 k-points) and 45 s (784 k-points) on 16 vCPUs (AMD EPYC).", "Our DFT code, r²SCAN single point (12 atoms, 384 k-points, spin-polarised): 46 s on 16 vCPUs (AMD EPYC).", "Together these used 33 vCPU-minutes."]}}